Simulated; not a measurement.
{"reaction": "NbCl5 → NbCl4 + Cl", "what": "Loss of Cl from niobium pentachloride as a radical, in the gas", "about": "Each species is calculated as one uncharged molecule in vacuum, in its lowest form found, whatever its form in a real solid, liquid or vapour. Molecules are chosen to fill series, and some have never been made.", "series": ["Loss of Cl from MCl5 as a radical, in the gas", "Loss of X from NbCl4X as a radical, in the gas", "Loss of X from NbX5 as a radical, in the gas", "Loss of Cl from NbClₙ as a radical, in the gas"], "method": {"program": "The DFT code, in Gaussian basis sets, with all electrons and scalar relativity (X2C).", "structures": "Shapes, conformers and spins were searched with the learned potential OrbMol-v2. The lowest few of each spin were then relaxed in PBE0-D3(BJ), which also gave the harmonic vibrations. That used x2c-TZVPPall on C and H, and the energies' basis on other atoms.", "energies": "Single points on those structures, each with a search for lower electronic states, in x2c-TZVPPall (quadruple zeta from K on) with added diffuse functions, and with no counterpoise correction. Open shells are unrestricted, and so is a singlet where that lowers it. Each species has the spin that is lowest in ωB97M-V, which is the main method. ωB97M(2) is a double hybrid. Its second-order term can fail badly for a partly filled d shell, above all in the first row.", "CCSD(T)": "On restricted Hartree–Fock orbitals, in x2c-TZVPPall, plus MP2's change on going to x2c-QZVPPall with added diffuse functions. Hf to Hg instead have cc-pwCVTZ-PP and cc-pwCVQZ-PP, with core potentials. The valence is correlated, with any shells just under it, and the rest is frozen. It isn't extrapolated to a complete basis.", "thermal_terms": "An ideal gas at 1 bar, of rigid rotors with PBE0-D3(BJ)'s unscaled harmonic vibrations. The entropy of modes under about 100 cm⁻¹ is damped by Grimme's formula. Only one conformer counts, so entropies and free energies of floppy molecules are rough. All the methods share these terms, and the spin–orbit shift.", "charges_and_bond_orders": "Intrinsic charges and spin populations come from the DFT code's own form of intrinsic atomic orbitals, and bond orders are Wiberg–Mayer indices in similar orbitals.", "spin_orbit_coupling": "Its shift is that of self-consistent two-component PBE0, in a triple-zeta basis with spin–orbit core potentials on heavy atoms. A light degenerate radical has its first-order lowering instead, and a free F, Cl or Br atom has its hydride's shift plus that lowering (an atom's from the DFT code's built-in PBE atom)."}, "check_against_measurements": "This reaction counts as unchecked, as the check had too few cases like it. On 30 measured transition metals' bond enthalpies (nearly all to F, Cl or methyl, and none of them to Zr or Hf), ωB97M-V is off by a mean of 18 kJ/mol (4.8%), and passes the marks that were set beforehand.", "check_of_the_search": "Of 139 random reactions that were searched again, with 2.5 times the effort and other random starts, 0 of 263 species and 2 of 32 saddles came out over 4 kJ/mol lower. The largest fall in a barrier was 41 kJ/mol (13%). The reaction enthalpies moved by a mean of 0.1 kJ/mol (0.04%). That leaves out 1 whose repeat hadn't ended.", "products_less_reactants": {"enthalpy_at_298_K_kJ_per_mol": {"ωB97M-V": 267.1, "PBE0-D3(BJ)": 281.9, "r²SCAN-D4": 304.2, "ωB97M(2)": 281.7, "CCSD(T)": 274.9}, "agreement": "The 5 values agree on its sign. They span 37 kJ/mol, or 14% of ωB97M-V's.", "its_parts_kJ_per_mol": {"ωB97M-V electronic energy": 273.0, "spin–orbit shift": -3.8, "PBE0-D3(BJ) zero-point energy": -4.7, "heating to 298 K": 2.6}, "PBE0-D3(BJ)_entropy_at_298_K_J_per_mol_K": 150, "ωB97M-V_Gibbs_energy_at_1_bar_kJ_per_mol": {"298 K": 222, "500 K": 193, "700 K": 163}, "D3(BJ)_dispersion's_part_of_PBE0's_value_kJ_per_mol": 10.4}, "the_broken_bond_in_PBE0-D3(BJ)": {"ligand": "Cl", "distances_Å": {"Nb–Cl": 2.312}, "bond_order": 0.95, "relaxed_force_constant_N_per_m": 216, "ligand's_intrinsic_charge_e": -0.3, "ligand's_Bader_charge_e": -0.51, "electronic_energy_to_part_the_unrelaxed_fragments_kJ_per_mol": 358, "their_relaxation_afterwards_kJ_per_mol": {"the rest": -70, "the ligand": 0}}, "ceilings_on_the_rate": {"method": "A rough ceiling, as no path was searched: the equilibrium constant, times the rate at which the two products would rejoin if every collision of hard spheres 5 Å across did so, and at most kT/h. A barrier to rejoining, a change of spin or the need to line up makes the real rate lower, perhaps by powers of ten. It's the forward rate alone, in the high-pressure limit, so a small molecule at a reactor's pressure can be far slower, and a surface far faster. The rates aren't checked against measurements, and an error of 10 kJ/mol changes one 8-fold at 300 °C. The methods share their entropies, whose error can be tenfold too, and isn't in the spread.", "200 °C": {"log10_of_the_rate_per_s": {"ωB97M-V": -11.9, "PBE0-D3(BJ)": -13.5, "r²SCAN-D4": -16.0, "ωB97M(2)": -13.5, "CCSD(T)": -12.7}, "spread_across_methods_in_powers_of_ten": 4.1, "in_ωB97M-V": {"set_by": "the products' parting", "ΔH_kJ_per_mol": 267, "log10_of_the_prefactor_of_exp(−ΔH/RT)_per_s": 17.6}}, "300 °C": {"log10_of_the_rate_per_s": {"ωB97M-V": -6.8, "PBE0-D3(BJ)": -8.1, "r²SCAN-D4": -10.2, "ωB97M(2)": -8.1, "CCSD(T)": -7.5}, "spread_across_methods_in_powers_of_ten": 3.4, "in_ωB97M-V": {"set_by": "the products' parting", "ΔH_kJ_per_mol": 267, "log10_of_the_prefactor_of_exp(−ΔH/RT)_per_s": 17.5}}, "400 °C": {"log10_of_the_rate_per_s": {"ωB97M-V": -3.2, "PBE0-D3(BJ)": -4.4, "r²SCAN-D4": -6.1, "ωB97M(2)": -4.3, "CCSD(T)": -3.8}, "spread_across_methods_in_powers_of_ten": 2.9, "in_ωB97M-V": {"set_by": "the products' parting", "ΔH_kJ_per_mol": 267, "log10_of_the_prefactor_of_exp(−ΔH/RT)_per_s": 17.5}}}, "species": [{"species": "NbCl5", "name": "niobium pentachloride", "formula": "Cl5Nb", "spin": "singlet", "starts_relaxed": {"by the learned potential": 16, "by DFT, until clearly higher": 3}, "in_PBE0-D3(BJ)": {"bonds_to_the_centre": [{"ligand": "Cl", "count": 3, "distances_Å": {"Nb–Cl": 2.263}, "bond_order": 1.06, "relaxed_force_constant_N_per_m": 229, "ligand's_intrinsic_charge_e": -0.23}, {"ligand": "Cl", "count": 2, "distances_Å": {"Nb–Cl": 2.312}, "bond_order": 0.95, "relaxed_force_constant_N_per_m": 216, "ligand's_intrinsic_charge_e": -0.3}], "angles_degrees": {"Cl–Nb–Cl": [90, 120, 180]}, "centre's_charge_e": {"intrinsic": 1.28, "Bader": 2.43}, "dipole_moment_D": 0.0, "highest_filled_level_eV": -9.15, "orbital_gap_eV": 4.86, "zero_point_energy_kJ_per_mol": 17.7, "entropy_at_298_K_J_per_mol_K": 394, "strongest_harmonic_infrared_bands_[cm⁻¹,km/mol]": [[146, 7], [176, 6], [404, 246], [438, 264]], "atoms_Å": "Nb 0.000 0.000 0.000; Cl -1.418 -1.744 0.259; Cl -1.399 1.328 1.274; Cl 1.399 -1.327 -1.276; Cl -0.253 1.413 -1.749; Cl 1.671 0.332 1.489"}}, {"species": "NbCl4", "name": "niobium tetrachloride", "formula": "Cl4Nb", "spin": "doublet", "⟨S²⟩_in_ωB97M-V": 0.753, "starts_relaxed": {"by the learned potential": 16, "by DFT, until clearly higher": 5}, "in_PBE0-D3(BJ)": {"bonds_to_the_centre": [{"ligand": "Cl", "count": 4, "distances_Å": {"Nb–Cl": 2.266}, "bond_order": 1.05, "relaxed_force_constant_N_per_m": 267, "ligand's_intrinsic_charge_e": -0.29}], "angles_degrees": {"Cl–Nb–Cl": [106, 118]}, "centre's_charge_e": {"intrinsic": 1.18, "Bader": 2.12}, "centre's_intrinsic_spin_population": 0.91, "dipole_moment_D": 0.0, "highest_filled_level_eV": -6.36, "orbital_gap_eV": 2.58, "zero_point_energy_kJ_per_mol": 13.0, "entropy_at_298_K_J_per_mol_K": 378, "strongest_harmonic_infrared_bands_[cm⁻¹,km/mol]": [[109, 4], [415, 103], [442, 233]], "atoms_Å": "Nb 0.000 0.000 0.000; Cl 0.593 -2.025 -0.827; Cl -2.192 0.345 0.462; Cl 0.523 1.496 -1.620; Cl 1.076 0.185 1.986"}}, {"species": "Cl", "name": "chlorine atom", "formula": "Cl", "smiles": "[Cl]", "spin": "doublet", "⟨S²⟩_in_ωB97M-V": 0.752}], "run_times": ["search over shapes, conformers and spins, with the learned potential OrbMol-v2, 2 runs (5 to 6 atoms): 20 to 23 s each on 4 vCPUs (AMD EPYC).", "PBE0-D3(BJ) relaxations and vibrations, in the DFT code, 3 runs (1 to 6 atoms): 5 to 1,064 s each on 4 vCPUs (AMD EPYC, Intel Xeon).", "single points in four functionals, with PBE0's charges and bond orders, in the DFT code, 3 runs (1 to 6 atoms): 7 to 100 s each on 4 vCPUs (AMD EPYC, Intel Xeon).", "PBE0 single points without and with spin–orbit coupling, in the DFT code, 3 runs (2 to 6 atoms): 3 to 57 s each on 4 vCPUs (AMD EPYC).", "CCSD(T) in a triple-zeta basis, and MP2 in a quadruple-zeta one, in the DFT code (6 atoms): 39 s on 16 vCPUs (AMD EPYC).", "CCSD(T) in a triple-zeta basis, and MP2 in a quadruple-zeta one, in the DFT code (5 atoms): 465 s on 8 vCPUs (AMD EPYC).", "CCSD(T) in a triple-zeta basis, and MP2 in a quadruple-zeta one, in the DFT code (1 atoms): 4 s on 4 vCPUs (AMD EPYC).", "PBE0-D3(BJ) single points of the two unrelaxed fragments, in the DFT code (5 atoms): 25 s on 4 vCPUs (AMD EPYC)."]}